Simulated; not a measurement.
{"formula": "CaSi2O5", "space_group": "P-1", "property": "barrier to an ion's migration", "of": {"ion": "Ca", "charge": 2, "mechanism": "vacancy", "path": "the easiest"}, "method": {"name": "r²SCAN in a supercell, on paths from nudged elastic bands in the learned potential PET-MAD", "program": "The DFT code, with UPET 0.3.1 and ASE 3.30 for the paths", "known_error": "For doubly charged ions in crystals without moments we have compared only four barriers with measurements, which plain r²SCAN missed by 0.1 to 0.3 eV, three of them too low; the highest of those barriers is about 2.7 eV."}, "notes": ["The barrier is the least energy, above the lowest form of one isolated vacancy, at which the hops that were found join into an endless path. The energy to make the vacancy, its binding to other defects, and zero-point motion are left out.", "The supercell has 64 atoms and repeats every 8.4 Å, with the crystal's lattice held. The vacancy is made by removing Ca²⁺, against a uniform background charge, so no polaron goes with it.", "The potential's own figures and the size corrections come from structures that the learned potential PET-MAD relaxed and DFT didn't. The potential was trained on r²SCAN, and has no notion of charge.", "Each energy has its own size correction, for the strain between the defect and its periodic copies, which the potential finds in a cell of 320 atoms. By a sum over point charges, the charge's interaction with its copies makes the barrier too high by about 1.6 eV divided by the static permittivity, which wasn't calculated.", "An element's sites are numbered in the order in which the structure lists them.", "The search follows a limited number of forms and hops, and can miss a lower path.", "Fixed settings of the search for hops, unless a run says otherwise: BFGS relaxes the defect's forms to 0.015 eV/Å or for 150 steps, whichever comes first. Each hop is first relaxed halfway along, in up to 5 of the roomiest ways past the atoms in between. Only hops that may bear on a barrier, and a few more, get a band, by one of those ways. Another way gets one only if its middle lies below that band's top, so a lower way can be missed. A band starts with 5 to 9 images between its ends, and has springs of 1 eV/Å² and the improved tangent. FIRE moves it to 0.3 eV/Å or for 25 steps, and then, with its top image climbing and looser limits for the others, to 0.04 eV/Å or for 80 steps. A band that passes a resting place is split there. A top image that hasn't settled is then moved on its own, by BFGS. A hop is given up if its ends relax to other places, if over 0.12 eV/Å is left on its top image, or if an atom jumps over 2.2 Å between images. In a larger cell BFGS relaxes each form and saddle to 0.01 eV/Å or for 110 steps, with a saddle kept from moving along its band. Any band still running 120 minutes into the search is stopped, and so is any relaxation at 180 minutes.", "Fixed settings of DFT's correction of a hop: it takes up to 10 quasi-Newton steps, which start from the potential's force constants and move no atom over 0.2 Å. They end once the next is predicted to change the energy by under 0.02 eV, or 0.06 after the last that is allowed, and that change is added. A saddle whose first forces reach 0.15 eV/Å (rms) is also tested by a step off it, if any step is left.", "The remaining notes are on the crystal's structure and ground state.", "The measured crystal that matches it was made under high pressure, and may be only metastable at normal pressure.", "The gap in r²SCAN is typically 20 to 30% too narrow, by our tests."], "caution": "Some of these results are doubtful; see the notes after them.", "values": {"barrier_eV": 3.18, "path_crosses_the_crystal": "along c", "hops_calculated_in_DFT": [{"between": "Ca1 and Ca1", "length_Å": 3.9, "saddle_above_the_lowest_form_eV": 2.97}, {"between": "Ca1 and Ca1", "length_Å": 4.25, "saddle_above_the_lowest_form_eV": 3.18}, {"between": "Ca2 and Ca1", "length_Å": 3.87, "saddle_above_the_lowest_form_eV": 3.19}, {"between": "Ca2 and Ca1", "length_Å": 4.06, "saddle_above_the_lowest_form_eV": 3.2}], "energy_above_the_lowest_form_eV": {"Ca2": 0.0, "Ca1": 0.1}, "neighbours_of_the_moving_ion": {"at_the_limiting_saddle": "4 O at 2.09 to 2.38 Å and 2 Si at 2.49 to 2.69 Å", "nearest_other_atom_there": "O at 2.55 Å", "nearest_O_there_had_they_not_moved": "1.59 to 2.38 Å", "nearest_O_when_it_is_on_its_lattice_site": "7 at 2.31 to 2.56 Å"}, "size_correction_in_the_barrier_eV": -0.03, "by_the_learned_potential_alone": {"barrier_eV": 3.02, "energies_along_the_limiting_hop_without_size_correction_eV": [0.0, 0.55, 1.76, 2.76, 3.15, 2.71, 1.63, 0.54, 0.01], "limiting_hop_bows_by_Å": 0.5}}, "structure": {"cell": {"a": 6.52, "b": 7.243, "c": 7.55, "alpha": 69.52, "beta": 81.62, "gamma": 84.79}, "sites": [["Ca", "2i", 0.113, 0.5291, 0.2134], ["Ca", "2i", 0.318, 0.9587, 0.3202], ["Si", "1a", 0, 0, 0], ["Si", "1h", 0.5, 0.5, 0.5], ["Si", "2i", 0.1581, 0.1841, 0.5785], ["Si", "2i", 0.3, 0.7468, 0.778], ["Si", "2i", 0.3739, 0.3015, 0.93], ["O", "2i", 0.025, 0.8477, 0.2417], ["O", "2i", 0.0696, 0.199, 0.387], ["O", "2i", 0.1204, 0.8054, 0.9339], ["O", "2i", 0.2167, 0.496, 0.9002], ["O", "2i", 0.2496, 0.3998, 0.5386], ["O", "2i", 0.2537, 0.1002, 0.9853], ["O", "2i", 0.3263, 0.9985, 0.6338], ["O", "2i", 0.3846, 0.6893, 0.5809], ["O", "2i", 0.4499, 0.6573, 0.2554], ["O", "2i", 0.4779, 0.2761, 0.1231]], "relaxed_in": "r²SCAN", "starting_structure": "a measured one from the Crystallography Open Database"}, "ground_state": {"method": "r²SCAN", "program": "dft", "energy_above_hull_meV_per_atom": 62, "magnetic_order": "none"}, "notes_on_the_results": {"notes": ["As the potential relaxes it, without DFT, the vacancy is lowest at Ca1. It is 0.01 eV higher at Ca2.", "On the potential's vacancy and saddle, r²SCAN found forces of 0.37 eV/Å (rms). Relaxing them in r²SCAN moved atoms by up to 0.09 Å. That took 2 steps for the vacancy and 2 steps for the saddle.", "Of 13 candidate hops, the potential has a finished band for 6. With no correction for the cell's size, it has the limiting hop's top at 3.15 eV. The lowest hops that this calculation left to the potential are one from Ca2 to Ca1, of 4.80 Å, with its top at 4.27 eV; one from Ca2 to Ca2, of 4.93 Å, at 4.31 eV.", "By the potential alone, on structures that it relaxed and with its size corrections, joining hops into one network in the bc plane takes 0.14 eV more than its own easiest path.", "Joining hops into one network in all three directions takes 5.07 eV, by a calculation that rests partly on structures which only the potential relaxed.", "The potential's own barrier is rough, as any over 3 eV is, since a potential learns few cells that are so squeezed.", "In the supercell the potential has 3.15 eV for the saddle that limits its own easiest path, and on the same structures, with no atom moved, a second potential, PET-OMat, has 3.14 eV."]}, "run_times": {"this_property": ["The learned potential PET-MAD, relaxations and nudged elastic bands for a vacancy's hops, then single points of the smaller cell in PET-OMat (63 atoms, at least 6 paths, minima and saddles relaxed again with 319 atoms): 5.3 min on 16 vCPUs (AMD EPYC).", "The learned potential PET-MAD, finite-difference Hessian to precondition DFT's steps, 6 runs (63 atoms): 54 to 69 s each on 4 vCPUs, summing to 6.1 min.", "r²SCAN single point, 24 runs (63 atoms, 1 k-point, charged cell): 10 to 16 s each on 4 vCPUs (AMD EPYC), summing to 5.2 min.", "Together these used 2.2 vCPU-hours."]}}